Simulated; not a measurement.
{"formula": "TlIrO3", "space_group": "R-3", "property": "magnetic moments under pressure", "method": {"name": "r²SCAN+rVV10, from cells of slightly less and more volume with the shape and atoms relaxed, at 0 K", "program": "dft", "known_error": "In our tests of r²SCAN on three strongly magnetic metals, the net moment's fall with pressure was within 12% of the measured one in two of them, but three times too small in YFe₂, and in 29 crystals whose d ln m/d ln V was 1 or more, another meta-GGA found no magnetic order in half, and typically differed by a factor of two in the rest."}, "notes": ["Its molecules, chains or layers are only weakly bound to one another, so the modulus, and any slope per GPa, is rough.", "The remaining notes are on the crystal's structure and ground state.", "The ground state's two gaps alone don't show whether spin–orbit coupling has inverted the bands.", "Without a U, r²SCAN+rVV10 can turn an insulating oxide or halide with moments into a metal.", "r²SCAN+rVV10 can give a metal moments that are too large, or that the real one lacks, and can choose the wrong order."], "caution": "Some of these results are doubtful; see the notes after them.", "values": {"log_moment_slope_with_log_volume": 5.08, "hydrostatic_bulk_modulus_GPa": 38.1}, "structure": {"cell": {"a": 5.354, "c": 18.664}, "sites": [["Tl", "6c", 0, 0, 0.1268], ["Ir", "6c", 0, 0, 0.3337], ["O", "18f", 0.0004, 0.3964, 0.9426]], "relaxed_in": "r²SCAN+rVV10", "starting_structure": "a calculated one, made by putting other elements into a structure from the Materials Project or the Crystallography Open Database and relaxing it with the learned potential PET-OMat"}, "ground_state": {"method": "r²SCAN+rVV10", "program": "dft", "energy_above_hull_meV_per_atom": 127, "magnetic_order": "antiferromagnetic", "kind_of_order_is_decided_in_this_method": false}, "notes_on_the_results": {"notes": ["With 2% less and more volume (steps of 0.02 in ln V), and the shape and atoms relaxed, in the same magnetic order, the pressure changes by +0.87 and −0.65 GPa, which is a bulk modulus of 38.1 GPa. Each 1% of volume changes a by 0.02% and c by 0.96%.", "The integral of the spin density's size, which is 0.09 μB per atom, changes by −12.31% when squeezed and by +8.01% when stretched, so d ln m/d ln V is 5.08.", "Spin–orbit coupling may invert the bands, and these values, which leave it out, could then be far off.", "The remaining notes are on the crystal's structure and ground state.", "The magnetic order is undecided, since the lowest states are too close to rank with confidence.", "The moments vanish in a run with spin–orbit coupling, so the magnetic order that is given may exist only without it."]}, "run_times": {"this_property": ["r²SCAN+rVV10 relaxation in a fixed cell, 5 runs (10 atoms, 675 k-points, spin-polarised): from 26 s (1 step) to 95 s (5 steps) on 16 vCPUs, summing to 3.7 min."]}}